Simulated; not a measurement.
{"formula": "AgAuAl", "space_group": "Cmcm", "property": "relaxed structure and formation energy", "method": {"name": "r²SCAN", "program": "our DFT code", "known_error": "On alloys and other crystals with few anions or none in our tests, it missed measured formation enthalpies by 0.05 eV per atom and volumes by 1.5% on average. Its competing phases and elements may have used any of our builds. Put on one zero, their energies agreed within 0.13 meV per atom in nine of ten, but about one magnetic run in fifty ended in another state."}, "notes": ["DFT took every step of the relaxation. No distortion of lower symmetry was looked for, except any that an order of spins or orbitals brings, so the crystal may be unstable against one.", "The values with spin–orbit coupling rest on a further run, with no atom moved. All the others leave it out. In our tests on six compounds, our DFT code and VASP differed by 0.01 eV per atom on average in the coupling's effect on the formation energy.", "The hull is built from a list of measured and predicted phases of these elements, in the same method. Most of those were relaxed by a learned potential and then loosely by DFT, which in a few left the potential's cell as it was.", "In our tests the cohesive energies of 22 transition metals missed by 0.4 eV per atom on average, and a compound carries its elements' errors in proportion.", "The states at the Fermi level are averaged over about 0.1 eV.", "The formation energy is relative to fcc Ag, fcc Au and fcc Al.", "Our list of phases has no other structure of this formula, so none was compared."], "caution": "Some of these results are doubtful; see the notes after them.", "values": {"formation_energy_eV_per_atom": -0.221, "energy_above_hull_meV_per_atom": 57, "cohesive_energy_eV_per_atom": 3.52, "band_gap_eV": 0.0, "states_at_fermi_level_per_eV_per_atom": 0.23, "unenhanced_sommerfeld_coefficient_mJ_per_K2_per_mol_of_atoms": 0.54, "density_g_per_cm3": 11.04, "volume_Å3_per_atom": 16.64, "magnetic_order": "none", "formation_energy_with_spin_orbit_eV_per_atom": -0.235, "band_gap_with_spin_orbit_eV": 0.0, "states_at_fermi_level_with_spin_orbit_per_eV_per_atom": 0.23, "dimensions_of_bonding": 3, "is_polar": false, "nearest_neighbours_Å": {"Au–Al": 2.6, "Ag–Ag": 2.8}, "neighbours": {"Ag": "2 Ag at 2.80 Å, 4 Al (2 at 2.81 and 2 at 2.85 Å) and 6 Au (2 at 3.00 and 4 at 3.02 Å)", "Au": "4 Al (2 at 2.60 and 2 at 2.63 Å), 6 Ag (2 at 3.00 and 4 at 3.02 Å) and 2 Au at 3.29 Å", "Al": "4 Au (2 at 2.60 and 2 at 2.63 Å), 4 Ag (2 at 2.81 and 2 at 2.85 Å) and 4 Al at 3.00 Å [distorted cuboctahedron]"}, "lowest_mixture_of_other_formulas": [{"formula": "Ag3Au", "space_group": "Pm-3m", "share_of_atoms": 0.444, "formation_energy_eV_per_atom": -0.059, "structure_is_from": "the Materials Project"}, {"formula": "AuAl2", "space_group": "Fm-3m", "share_of_atoms": 0.433, "formation_energy_eV_per_atom": -0.483, "structure_is_from": "the Materials Project"}, {"formula": "Au7Al4", "space_group": "P2_1/m", "share_of_atoms": 0.122, "formation_energy_eV_per_atom": -0.349, "structure_is_from": "our own calculations"}], "energy_above_that_mixture_meV_per_atom": 57}, "structure": {"cell": {"a": 4.199, "b": 11.105, "c": 4.283}, "sites": [["Ag", "4c", 0, 0.081, 0.25], ["Au", "4c", 0, 0.3878, 0.25], ["Al", "4c", 0, 0.7494, 0.25]], "relaxed_in": "r²SCAN", "before_relaxation": {"source": "a calculated one from the Alexandria database", "space_group": "Cmcm", "cell": {"a": 4.304, "b": 11.033, "c": 4.323}, "sites": [["Ag", "4c", 0, 0.083, 0.25], ["Au", "4c", 0, 0.3886, 0.25], ["Al", "4c", 0, 0.7506, 0.25]]}}, "notes_on_the_results": {"notes": ["Started from a learned potential's guess instead, DFT relaxes the crystal into another form, which isn't clearly lower.", "No lower state came from starting with parallel spins."]}, "run_times": {"relaxation_and_ground_state": ["The learned potential PET-MAD, first guess at the structure, which DFT may not use (6 atoms): 11 s on 4 vCPUs (AMD EPYC).", "Our DFT code, r²SCAN single point, 10 runs (6 atoms): from 7 s (96 k-points, spin-polarised) to 15 s (900 k-points) on 4 vCPUs (AMD EPYC), summing to 1.8 min.", "Our DFT code, r²SCAN relaxation, 3 runs (6 atoms): from 11 s (160 k-points, 6 steps) to 17 s (420 k-points, 5 steps) on 4 vCPUs (AMD EPYC), summing to 41 s.", "Our DFT code, r²SCAN relaxation, 2 runs (6 atoms): 9 s (900 k-points, 4 steps) and 12 s (896 k-points, 7 steps) on 16 vCPUs (AMD EPYC).", "Our DFT code, r²SCAN single point with band energies (6 atoms, 480 k-points, bands at 358 k-points): 7 s on 16 vCPUs (AMD EPYC).", "Our DFT code, r²SCAN single point with density of states (6 atoms, 300 k-points, 2,400-point k-mesh for the density of states): 8 s on 16 vCPUs (AMD EPYC).", "Our DFT code, r²SCAN+SOC single point with density of states (6 atoms, 300 k-points, 2,400-point k-mesh for the density of states): 22 s on 16 vCPUs (AMD EPYC).", "Together these used 26 vCPU-minutes."]}}